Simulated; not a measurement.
{"material": "amorphous SiO₂/largely crystalline HfO₂ with an oxide layer of 50% B and 50% Pa, at 3.6×10¹⁴ cations/cm²", "family": "thinner and thicker dipole layers between amorphous silica and largely crystalline hafnia", "design": {"dopant": "Pa", "codopant": "B", "share": 50, "cations": 4}, "added_cations_1e14_per_cm2": {"B": 1.81, "Pa": 1.81}, "method": "Learned potentials made this structure. NEP89 quenched the two films, and PET-MAD relaxed them, and then, with every mass set to 25 u, melted the middle of the stack at 5000 K, held it at 3200 K for 4.5 ps, cooled it to 1400 K in 9 ps and then to 100 K, and relaxed it. r²SCAN at 500 eV (PAW, Γ point, dipole correction) then relaxed it for up to 12 steps, towards 0.12 eV/Å. Atoms tagged 0 stayed where the potentials put them, and those tagged 2 moved as one body. The undoped stacks' and crystalline oxides' values were calculated beforehand in the DFT code, with the same PAW files. A threshold shift is the vacuum step of a blank, which is the same stack with a layer of HfO₂, less this stack's. The blank's layer has as many cations as this one. What HSE06 adds to the blank is taken from a blank with eight. No cell was tested for whether bonds still join the silica to the hafnia.", "check_against_measurements": "At this dose the method failed its check. With La, Al and Y, mean shifts from the blank were 0.165 V off, where predicting no shift gives 0.166, though the three came out in the measured order. From the stack with no layer, which wasn't the check's zero, they were 0.05 V off. The measured values were interpolated or scaled from other doses, and the other elements and quantities are unchecked at this one. No measured shift was compared for B. No measured shift was compared for Pa.", "limits": "There is no silicon channel, gate metal or fixed charge, and the layer was put at the interface by hand. The potentials have no explicit long-range electrostatics. PET-MAD's energies favour large dipoles more than r²SCAN's do, so it probably exaggerates differences between layers. The slab's free faces can set its gap. The melt's height is fixed by an assumed volume for each oxide, which the added thickness mostly repeats.", "note": "This is one small glass. Its step scatters from glass to glass by 0.6 to 1.2 V, depending on the layer, so only the mean of many is a prediction. A state's shares are as the DFT code divides it among the atoms, and another division would give other shares.", "zero_of_the_shifts": "The blank only adds HfO₂ to HfO₂, which should shift nothing, yet its vacuum step lies 0.21 ± 0.05 V from that of the stack with no layer, for an unknown cause. So the zero of these shifts is unsure by about that much, and those from the blank were mostly more negative than the measured ones.", "threshold_shift_of_all_cells_V": {"mean": -0.231, "standard_error": 0.065, "cells": 126, "mean_from_the_stack_with_no_layer": -0.014}, "r2SCAN": {"vacuum_step_hafnia_less_silica_eV": -0.482, "slab_gap_eV": 2.633, "highest_filled_state_shares": {"Si": 0.0, "O": 0.95, "Hf": 0.05, "B": 0.0, "Pa": 0.0}, "lowest_empty_state_shares": {"Si": 0.0, "O": 0.1, "Hf": 0.01, "B": 0.0, "Pa": 0.89}, "threshold_shift_V": -1.453, "largest_force_left_eV_per_angstrom": 0.14, "dopants": {"B": {"effective_coordination_number": 2.97, "oxygen_bond_angstrom": 1.39, "share_of_its_oxygens_on_Si": 0.0, "share_of_its_oxygens_on_Hf": 0.83}, "Pa": {"effective_coordination_number": 4.62, "oxygen_bond_angstrom": 2.133, "share_of_its_oxygens_on_Si": 0.27, "share_of_its_oxygens_on_Hf": 0.73}}, "Si_O_Si_bridges": 45, "oxygens_on_one_Si": 6, "O_O_bonds": 0}, "structure_from_the_learned_potentials": {"cell_angstrom": [10.5, 10.5, 28.0], "elements": "Si O O O O Si Si O O O Si O Si O O Si Si O Si Si O O O O O O O Si O O Si O O O O O O O Si O Si Si O O Si O Si O O O O Si O O O O Si O O O Si O O Si O O Si O O Si Si Si O Hf Hf O O O O O O O O Hf O Hf O O O O O Hf O Hf O Hf O O O O O Hf Hf O O Hf Hf O O O O O Hf Hf O O O O Hf Hf O O O O Hf Hf O O O O Hf Hf O O Hf Hf O Hf Hf O O O Hf O O O O B O O Pa O O Pa O B", "tags": "000001011011011100101010101100101100001101100101011011011110000110100100221222121111112221212121122121112212111222111122122112111222222112212211111111111111", "positions_angstrom": [[2.89, 8.423, 5.874], [7.888, 6.806, 6.222], [8.286, 2.009, 7.201], [9.665, 8.575, 5.726], [4.387, 8.602, 5.299], [8.463, 0.98, 13.879], [6.776, 9.222, 8.756], [4.188, 3.253, 9.901], [0.382, 4.303, 12.915], [8.072, 8.752, 7.892], [10.219, 8.654, 11.223], [10.075, 7.569, 10.009], [1.938, 3.24, 6.941], [7.405, 10.389, 9.738], [7.709, 6.209, 13.454], [9.247, 6.146, 9.905], [1.843, 8.073, 8.415], [3.144, 2.26, 6.462], [7.748, 7.201, 12.216], [1.388, 6.0, 6.416], [6.377, 2.095, 10.587], [4.971, 0.527, 5.709], [1.042, 8.346, 12.17], [1.742, 9.541, 5.517], [10.115, 4.95, 10.568], [8.966, 5.626, 8.411], [7.913, 6.424, 10.785], [9.829, 3.799, 11.671], [0.643, 9.047, 7.874], [0.4, 2.81, 6.637], [0.365, 1.16, 10.208], [2.182, 4.626, 6.178], [3.865, 8.329, 11.809], [8.322, 3.862, 12.172], [7.006, 9.18, 5.464], [5.868, 2.868, 6.153], [1.496, 6.551, 7.948], [10.315, 5.756, 6.119], [2.421, 7.688, 11.538], [5.882, 8.339, 9.835], [8.16, 8.385, 6.298], [6.875, 0.659, 11.108], [7.951, 0.839, 12.3], [10.125, 0.452, 6.246], [8.85, 5.644, 6.787], [1.984, 1.455, 10.148], [0.329, 9.528, 6.336], [2.218, 8.024, 9.96], [4.987, 1.571, 8.213], [10.218, 2.317, 11.147], [2.39, 6.159, 12.06], [9.874, 1.693, 7.218], [10.429, 10.184, 10.745], [5.553, 10.325, 11.57], [2.157, 7.042, 5.439], [6.361, 7.984, 12.345], [5.364, 8.732, 11.346], [2.153, 3.781, 11.218], [8.996, 8.305, 12.245], [5.635, 9.435, 7.629], [4.702, 1.822, 6.62], [6.578, 3.609, 8.515], [3.113, 8.473, 7.491], [1.998, 4.665, 12.535], [9.24, 2.444, 14.202], [1.97, 3.516, 8.526], [2.601, 2.969, 9.92], [10.328, 1.296, 8.703], [8.047, 4.34, 6.323], [5.553, 2.635, 9.323], [7.188, 3.207, 7.045], [5.518, 9.542, 6.016], [3.476, 2.182, 20.873], [10.475, 0.712, 22.266], [0.404, 8.901, 14.584], [6.971, 2.181, 20.878], [5.22, 4.669, 22.643], [5.226, 7.11, 22.694], [4.726, 1.03, 18.262], [5.227, 9.918, 22.64], [7.116, 1.192, 14.76], [4.844, 5.848, 15.444], [8.746, 8.66, 19.012], [3.566, 9.821, 18.527], [0.853, 9.553, 16.408], [10.389, 4.747, 18.531], [10.472, 4.709, 20.686], [10.47, 7.433, 20.881], [10.48, 9.96, 20.682], [2.542, 6.931, 16.704], [1.728, 9.916, 22.637], [4.293, 3.925, 15.184], [3.473, 4.71, 20.688], [3.547, 2.709, 18.464], [10.473, 2.184, 20.88], [7.051, 4.005, 18.204], [1.777, 8.891, 18.976], [3.473, 7.43, 20.884], [8.721, 4.669, 22.642], [1.182, 1.889, 15.718], [6.978, 7.429, 20.875], [0.306, 3.616, 15.082], [0.006, 8.416, 18.009], [1.479, 3.219, 18.921], [1.727, 1.857, 22.69], [3.476, 0.711, 22.265], [6.045, 1.23, 16.455], [8.719, 7.113, 22.701], [9.607, 7.403, 16.221], [9.422, 10.246, 14.232], [8.793, 3.589, 19.143], [3.479, 9.955, 20.683], [6.974, 5.963, 22.27], [8.722, 3.299, 21.168], [1.234, 5.125, 16.007], [2.327, 1.0, 17.837], [1.934, 10.031, 14.078], [0.488, 6.564, 18.437], [6.972, 0.714, 22.269], [8.723, 8.549, 21.166], [7.27, 1.872, 17.926], [1.721, 4.665, 22.642], [8.727, 9.922, 22.634], [5.298, 3.439, 19.095], [2.632, 0.336, 15.68], [1.723, 8.546, 21.166], [3.634, 4.106, 17.104], [9.603, 0.352, 18.047], [6.737, 9.957, 17.091], [5.221, 1.862, 22.696], [5.222, 3.301, 21.168], [5.226, 8.547, 21.167], [1.717, 7.108, 22.696], [6.974, 9.959, 20.685], [10.469, 5.961, 22.272], [7.734, 10.445, 18.643], [2.658, 4.102, 13.898], [1.724, 3.299, 21.166], [3.47, 5.961, 22.273], [5.583, 3.779, 13.593], [8.721, 1.862, 22.695], [6.974, 4.707, 20.687], [0.444, 1.681, 17.673], [6.092, 5.838, 17.994], [4.169, 1.772, 15.557], [3.777, 9.46, 16.558], [9.211, 5.13, 15.231], [1.682, 6.392, 15.745], [6.353, 3.55, 16.192], [8.694, 5.516, 17.471], [4.497, 6.734, 17.307], [4.886, 8.366, 18.92], [1.342, 7.101, 14.651], [7.464, 4.196, 14.138], [10.1, 3.33, 16.973], [9.155, 6.109, 16.3]]}, "structure_after_r2SCAN": {"cell_angstrom": [10.5, 10.5, 28.0], "elements": "Si O O O O Si Si O O O Si O Si O O Si Si O Si Si O O O O O O O Si O O Si O O O O O O O Si O Si Si O O Si O Si O O O O Si O O O O Si O O O Si O O Si O O Si O O Si Si Si O Hf Hf O O O O O O O O Hf O Hf O O O O O Hf O Hf O Hf O O O O O Hf Hf O O Hf Hf O O O O O Hf Hf O O O O Hf Hf O O O O Hf Hf O O O O Hf Hf O O Hf Hf O Hf Hf O O O Hf O O O O B O O Pa O O Pa O B", "tags": "000001011011011100101010101100101100001101100101011011011110000110100100221222121111112221212121122121112212111222111122122112111222222112212211111111111111", "positions_angstrom": [[2.89, 8.423, 5.874], [7.888, 6.806, 6.222], [8.286, 2.009, 7.201], [9.665, 8.575, 5.726], [4.387, 8.602, 5.299], [8.755, 1.011, 13.728], [6.776, 9.222, 8.756], [4.222, 3.27, 9.873], [0.463, 4.394, 12.802], [8.072, 8.752, 7.892], [10.213, 8.646, 11.215], [10.094, 7.571, 9.99], [1.938, 3.24, 6.941], [7.429, 10.391, 9.704], [7.769, 6.159, 13.436], [9.284, 6.142, 9.889], [1.843, 8.073, 8.415], [3.144, 2.26, 6.462], [7.752, 7.149, 12.197], [1.388, 6.0, 6.416], [6.385, 2.058, 10.581], [4.971, 0.527, 5.709], [1.016, 8.255, 12.182], [1.742, 9.541, 5.517], [10.207, 4.948, 10.476], [8.966, 5.626, 8.411], [7.944, 6.381, 10.765], [9.931, 3.807, 11.592], [0.643, 9.047, 7.874], [0.4, 2.81, 6.637], [0.431, 1.139, 10.181], [2.182, 4.626, 6.178], [3.867, 8.427, 11.798], [8.412, 3.866, 12.054], [7.006, 9.18, 5.464], [5.868, 2.868, 6.153], [1.496, 6.551, 7.948], [10.315, 5.756, 6.119], [2.45, 7.732, 11.521], [5.893, 8.36, 9.85], [8.16, 8.385, 6.298], [6.969, 0.651, 11.096], [8.146, 0.844, 12.178], [10.125, 0.452, 6.246], [8.85, 5.644, 6.787], [2.053, 1.425, 10.095], [0.329, 9.528, 6.336], [2.223, 8.067, 9.955], [4.987, 1.571, 8.213], [10.341, 2.323, 11.115], [2.504, 6.189, 11.994], [9.874, 1.693, 7.218], [10.518, 10.163, 10.74], [5.708, 10.293, 11.666], [2.157, 7.042, 5.439], [6.322, 7.858, 12.34], [5.4, 8.732, 11.372], [2.24, 3.766, 11.198], [8.938, 8.32, 12.172], [5.635, 9.435, 7.629], [4.702, 1.822, 6.62], [6.578, 3.609, 8.515], [3.113, 8.473, 7.491], [2.067, 4.713, 12.456], [9.537, 2.478, 13.984], [1.97, 3.516, 8.526], [2.645, 2.951, 9.889], [10.328, 1.296, 8.703], [8.047, 4.34, 6.323], [5.577, 2.622, 9.323], [7.188, 3.207, 7.045], [5.518, 9.542, 6.016], [3.596, 2.261, 20.643], [10.595, 0.79, 22.036], [0.575, 8.795, 14.553], [7.091, 2.26, 20.647], [5.34, 4.748, 22.413], [5.346, 7.189, 22.464], [4.861, 1.042, 17.999], [5.347, 9.997, 22.409], [7.419, 1.335, 14.606], [5.001, 5.88, 15.159], [8.78, 8.728, 18.791], [3.638, 9.873, 18.345], [0.972, 9.627, 16.286], [10.55, 4.813, 18.232], [10.592, 4.788, 20.456], [10.59, 7.512, 20.65], [10.6, 10.039, 20.452], [3.025, 6.73, 16.838], [1.848, 9.994, 22.407], [4.49, 3.964, 14.953], [3.592, 4.789, 20.457], [3.658, 2.701, 18.293], [10.593, 2.263, 20.65], [7.141, 4.121, 18.022], [1.87, 8.964, 18.789], [3.593, 7.509, 20.653], [8.841, 4.748, 22.411], [1.383, 1.9, 15.501], [7.097, 7.508, 20.644], [0.584, 3.708, 14.963], [0.083, 8.557, 17.881], [1.579, 3.226, 18.686], [1.847, 1.936, 22.459], [3.596, 0.79, 22.034], [6.192, 1.303, 16.21], [8.839, 7.192, 22.471], [9.707, 7.485, 15.912], [9.665, 10.244, 14.072], [8.913, 3.735, 18.898], [3.599, 10.034, 20.452], [7.094, 6.042, 22.04], [8.842, 3.378, 20.938], [1.329, 5.145, 16.255], [2.471, 0.99, 17.627], [2.132, 9.901, 13.946], [0.488, 6.695, 18.21], [7.092, 0.792, 22.038], [8.843, 8.628, 20.935], [7.384, 1.938, 17.72], [1.841, 4.744, 22.412], [8.847, 10.001, 22.404], [5.402, 3.508, 18.848], [2.82, 0.381, 15.434], [1.842, 8.625, 20.935], [3.641, 3.714, 16.698], [9.697, 0.392, 17.86], [6.87, 10.0, 16.808], [5.341, 1.941, 22.466], [5.342, 3.38, 20.938], [5.346, 8.626, 20.937], [1.837, 7.186, 22.465], [7.094, 10.038, 20.455], [10.588, 6.04, 22.041], [7.801, 10.519, 18.423], [2.66, 4.186, 13.874], [1.844, 3.378, 20.936], [3.59, 6.04, 22.043], [5.826, 3.748, 13.402], [8.841, 1.941, 22.465], [7.094, 4.786, 20.456], [0.58, 1.681, 17.441], [6.176, 5.933, 17.669], [4.417, 1.639, 15.132], [3.909, 9.387, 16.365], [9.506, 5.186, 14.946], [2.002, 6.347, 15.988], [6.444, 3.582, 15.981], [8.817, 5.561, 17.13], [5.042, 7.273, 16.756], [5.082, 8.488, 18.652], [1.675, 7.095, 14.897], [7.677, 4.094, 14.043], [10.187, 3.283, 16.724], [9.342, 6.158, 15.997]]}, "run_times": ["melt and quench of 2 cells with the learned potential PET-MAD, 64 runs (156 atoms): 2,902 to 4,770 s each on 4 vCPUs (AMD EPYC).", "r²SCAN relaxation, 127 runs (156 atoms): 248 to 3,036 s each on 16 vCPUs (AMD EPYC, Intel Xeon).", "HSE06 single point, 4 runs (156 atoms): 382 to 562 s each on 16 vCPUs (AMD EPYC)."]}